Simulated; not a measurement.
{"formula": "PbLuCuS3", "space_group": "Cmcm", "property": "effective masses", "method": {"name": "r²SCAN without spin–orbit coupling or phonons, as the bare bands' conductivity masses, averaged over each edge's carriers at 300 K", "program": "The DFT code and BoltzTraP2 26.3.1", "known_error": "Without spin–orbit coupling, masses in compounds of Tl, Pb, Bi, Po or At can be far off, and in our tests on two lead chalcogenides were about four times the measured ones or more."}, "notes": ["A carrier's mass is the harmonic mean over directions.", "The distance to the next band is the least at one k-point, among the states within 0.1 eV of the edge.", "Spin–orbit coupling on its heavy atoms can change the masses markedly.", "Coordinates of k are in the reciprocal axes of the conventional cell.", "The remaining notes are on the crystal's structure and ground state.", "r²SCAN puts Cu's and Ag's filled d levels too high, so such a compound's gap is typically 0.6 to 1.1 eV too narrow, and can close.", "With spin–orbit coupling a gap in r²SCAN is usually too narrow, so it needn't be nearer the real one than the gap without."], "caution": "Some of these results are doubtful; see the notes after them.", "values": {"electron_mass_mₑ": 0.59, "electron_masses_by_direction_mₑ": {"along a": 0.42, "along b": 0.63, "along c": 0.89}, "electron_density_of_states_mass_mₑ": 1.5, "effective_density_of_conduction_states_at_300_K_per_cm3": 4.6e+19, "conduction_bottom_at": "near k = (0.37, 1, 0)", "distance_to_the_next_conduction_band_eV": 0.34, "hole_mass_mₑ": 1.6, "hole_masses_by_direction_mₑ": {"along a": 0.96, "along b": 2.2, "along c": 2.9}, "hole_density_of_states_mass_mₑ": 3.3, "effective_density_of_valence_states_at_300_K_per_cm3": 1.5e+20, "valence_top_at": "zone-boundary point k = (0, 1, 0)", "distance_to_the_next_valence_band_eV": 0.0}, "structure": {"cell": {"a": 3.87, "b": 12.977, "c": 10.029}, "sites": [["Pb", "4c", 0, 0.2484, 0.25], ["Lu", "4a", 0, 0, 0], ["Cu", "4c", 0, 0.5312, 0.25], ["S", "4c", 0, 0.9256, 0.25], ["S", "8f", 0, 0.3647, 0.5638]], "relaxed_in": "r²SCAN", "starting_structure": "a calculated one from the Open Quantum Materials Database"}, "ground_state": {"method": "r²SCAN", "program": "dft", "energy_above_hull_meV_per_atom": 0, "magnetic_order": "none"}, "notes_on_the_results": {"notes": ["HSE06 puts the valence top at Γ, so the holes' masses may differ from these."]}, "run_times": {"this_property": ["r²SCAN single point with band energies (12 atoms, 48 k-points, bands at 50 k-points): 28 s on 4 vCPUs (Intel Xeon).", "r²SCAN single point with band energies, 5 runs (12 atoms, 48 k-points): from 10 s (bands at 258 k-points) to 35 s (bands at 320 k-points) on 16 vCPUs, summing to 1.8 min.", "BoltzTraP2, band interpolation and Boltzmann transport (12 atoms, 6 bands, 761 irreducible k-points): 19 s on 4 vCPUs (Intel Xeon).", "Together these used 31 vCPU-minutes."]}}